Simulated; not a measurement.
{"material": "CaHfO₃/Ba₀.₅Sr₀.₅TiO₃ on SrTiO₃(001)", "family": "junctions of perovskite oxides", "design": {"substrate": "SrTiO3", "face": "001", "first": "CaHfO3", "second": "Ba0.5Sr0.5TiO3"}, "junction": "CaHfO₃/Ba₀.₅Sr₀.₅TiO₃ on SrTiO₃(001)", "structure": "perovskite", "substrate": "SrTiO₃", "face": "(001)", "method": {"program": "dft", "version": "0.2.0 for most permittivities and relaxations of superlattices", "settings": "PAW at 520 eV. Each layer is relaxed in r²SCAN as a strained bulk crystal. Its band edges are those of a dielectric-dependent hybrid, which is PBE0 with its share of exact exchange set once to the inverse of the layer's electronic permittivity in r²SCAN. r²SCAN adds the shifts from a finer k-mesh and from spin–orbit coupling. The potentials at the atoms of an r²SCAN superlattice line up the two layers, whose middles are held while the interfaces relax, and the barriers are the mean of its two interfaces'."}, "check_against_measurements": {"summary": "The barrier for holes was compared with five measured junctions (Schafranek et al., 2011; Treske et al., 2015; Baniecki et al., 2017; Kim et al., 2019; Hoffmann et al., 2026), which are too few for a verdict. Two of the five are photoemission values that their authors think 0.3 and 0.4 eV too small, and two more junctions were left out since laboratories disagree. Its mean error was 0.58 eV in a value, more than the measured values' mean size of 0.34 eV, and 0.43 eV in a change between two junctions, which beats predicting no change (0.73 eV) only through one of the five. Two barriers calculated as 1.1 eV were measured as 0.16 and 0.30 eV, and one calculated as −0.54 eV as 0.15 eV. HSE06, which hadn't been chosen beforehand, did better on the same five, with 0.37 eV in a value and 0.16 eV in a change. The barrier for electrons did worse than predicting no change, with a mean error of 1.2 eV on six junctions, whose values were derived from valence offsets and gaps, or from tunnelling fits that their authors call underestimates (Kim et al., 2017 and 2019; Cho et al., 2021). Alloys and the gaps are unchecked.", "properties": {"barrier for holes": {"bar": "missed, with too few cases, an error in a change of 0.43 eV, against a bar of 0.35 and 0.73 for predicting no change, and an error in a value of 0.58 eV, against a bar of 0.17", "least_change_taken_as_resolved": "0.75 eV"}}, "failed": {"barrier for electrons": "an error in a change of 0.83 eV, against a bar of 0.13 and 0.27 for predicting no change"}}, "warnings": "An alloy is one small ordered cell, the interfaces are undoped, and the atoms don't vibrate. Whether a layer could be grown, or would relax its strain, separate or take another structure, is untested. Each bulk layer keeps a centre of inversion, so a ferroelectric is calculated unpolarised. The superlattice's free planes can polarise. In five junctions with a titanate, barring their moves in the plane changed the r²SCAN line-up by up to 0.05 eV. Relaxed in the DFT code's r²SCAN, eleven alloys' lattice constants lay from 0.1% below to 0.8% above the interpolated ones, so an alloy's strains can be out by that much. Two B cations in equal amounts are in rock-salt order, whose gap may be far from a random alloy's. The layers share an AO plane at one interface and a BO₂ plane at the other, and the barriers are the mean of the two. Those planes leave no charge even where the cations' valences differ, so any electron gas is left out.", "definitions": "The barrier for electrons is the second layer's conduction edge less the first's, and that for holes is the first's valence edge less the second's. Of the four methods, the last is the result, and the only one that the check against measurements speaks of. The substrate only sets the lattice in the plane. Strain is positive under tension, against a lattice that in an alloy is interpolated linearly between calculated ones.", "barriers_from_the_first_layer_into_the_second_eV": {"r²SCAN": {"electrons": -2.491, "holes": -0.229}, "HSE06": {"electrons": -2.514, "holes": -0.272}, "dielectric-dependent hybrid": {"electrons": -2.766, "holes": -0.683}, "that hybrid with spin–orbit coupling": {"electrons": -2.752, "holes": -0.659}}, "calculated_alignment": "straddling (type I)", "layers": [{"material": "CaHfO₃", "is_an_ordered_model_of_an_alloy": false, "strains_along_the_cell_vectors_in_the_plane_percent": [-2.07, -2.07], "principal_strains_in_the_plane_percent": [-2.07, -2.07], "strain_along_the_growth_percent": 1.29, "mean_bonds_A": {"Hf–O": 2.067}, "mean_B_O_B_angles_degrees": {"in the plane": 144.8, "across the plane": 147.7}, "electronic_permittivity_r2scan": 4.1, "share_of_exact_exchange": 0.244, "orbitals_of_the_edges_r2scan": {"valence": {"O 2p": 0.979, "Hf 5p": 0.008, "Hf 4f": 0.01}, "conduction": {"O 2p": 0.039, "Hf 5d": 0.961}}, "gap_eV": {"r²SCAN": 4.928, "HSE06": 6.066, "dielectric-dependent hybrid": 6.76, "that hybrid with spin–orbit coupling": 6.712}, "structure_before_relaxing_A": {"symbols": ["O", "O", "O", "O", "O", "O", "O", "O", "O", "O", "O", "O", "Hf", "Hf", "Hf", "Hf", "Ca", "Ca", "Ca", "Ca"], "cell": [[5.524, 0.0, 0.0], [0.0, 5.524, 0.0], [0.0, 0.0, 8.077948]], "positions": [[1.2429, 1.5191, -0.201963], [4.0049, 1.2429, 0.201963], [1.5191, 4.2811, -0.201963], [4.2811, 4.0049, 0.201963], [0.27618, 0.0, 2.019487], [2.48582, 2.762, 2.019487], [1.2429, 1.5191, 4.240937], [4.0049, 1.2429, 3.837011], [1.5191, 4.2811, 4.240937], [4.2811, 4.0049, 3.837011], [-0.27618, 0.0, 6.058461], [3.03818, 2.762, 6.058461], [0.0, 0.0, 0.0], [2.762, 2.762, 0.0], [0.0, 0.0, 4.038974], [2.762, 2.762, 4.038974], [2.762, 0.0, 2.019487], [0.0, 2.762, 2.019487], [2.762, 0.0, 6.058461], [0.0, 2.762, 6.058461]]}, "structure_after_relaxing_A": {"symbols": ["O", "O", "O", "O", "O", "O", "O", "O", "O", "O", "O", "O", "Hf", "Hf", "Hf", "Hf", "Ca", "Ca", "Ca", "Ca"], "cell": [[5.524, 0.0, 0.0], [0.0, 5.524, 0.0], [0.0, 0.0, 8.079605]], "positions": [[1.069618, 1.689162, 7.64146], [3.831618, 1.072838, 0.438145], [1.692382, 4.451162, 7.64146], [4.454382, 3.834838, 0.438145], [0.550445, 0.196081, 2.019901], [2.211555, 2.958081, 2.019901], [1.069618, 1.689162, 4.477948], [3.831618, 1.072838, 3.601658], [1.692382, 4.451162, 4.477948], [4.454382, 3.834838, 3.601658], [4.973555, -0.196081, 6.059704], [3.312445, 2.565919, 6.059704], [-0.0, -0.0, -0.0], [2.762, 2.762, -0.0], [0.0, -0.0, 4.039803], [2.762, 2.762, 4.039803], [2.818303, -0.25566, 2.019901], [-0.056303, 2.50634, 2.019901], [2.705697, 0.25566, 6.059704], [0.056303, 3.01766, 6.059704]]}}, {"material": "Ba₀.₅Sr₀.₅TiO₃", "is_an_ordered_model_of_an_alloy": true, "strains_along_the_cell_vectors_in_the_plane_percent": [-1.11, -1.11], "principal_strains_in_the_plane_percent": [-1.11, -1.11], "strain_along_the_growth_percent": 0.75, "mean_bonds_A": {"Ti–O": 1.965}, "mean_B_O_B_angles_degrees": {"in the plane": 178.3, "across the plane": 180.0}, "electronic_permittivity_r2scan": 5.83, "share_of_exact_exchange": 0.172, "orbitals_of_the_edges_r2scan": {"valence": {"O 2p": 0.999}, "conduction": {"Ti 3d": 1.0}}, "gap_eV": {"r²SCAN": 2.208, "HSE06": 3.28, "dielectric-dependent hybrid": 3.312, "that hybrid with spin–orbit coupling": 3.3}, "structure_before_relaxing_A": {"symbols": ["O", "O", "O", "O", "O", "O", "O", "O", "O", "O", "O", "O", "Ti", "Ti", "Ti", "Ti", "Ba", "Sr", "Ba", "Sr"], "cell": [[5.524, 0.0, 0.0], [0.0, 5.524, 0.0], [0.0, 0.0, 7.953082]], "positions": [[1.2429, 1.5191, -0.198822], [4.0049, 1.2429, 0.198822], [1.5191, 4.2811, -0.198822], [4.2811, 4.0049, 0.198822], [0.276207, 0.0, 1.98827], [2.485793, 2.762, 1.98827], [1.2429, 1.5191, 4.175363], [4.0049, 1.2429, 3.777719], [1.5191, 4.2811, 4.175363], [4.2811, 4.0049, 3.777719], [-0.276207, 0.0, 5.964811], [3.038207, 2.762, 5.964811], [0.0, 0.0, 0.0], [2.762, 2.762, 0.0], [0.0, 0.0, 3.976541], [2.762, 2.762, 3.976541], [2.762, 0.0, 1.98827], [0.0, 2.762, 1.98827], [2.762, 0.0, 5.964811], [0.0, 2.762, 5.964811]]}, "structure_after_relaxing_A": {"symbols": ["O", "O", "O", "O", "O", "O", "O", "O", "O", "O", "O", "O", "Ti", "Ti", "Ti", "Ti", "Ba", "Sr", "Ba", "Sr"], "cell": [[5.524, 0.0, 0.0], [0.0, 5.524, 0.0], [0.0, 0.0, 7.959382]], "positions": [[1.359975, 1.402015, 7.959351], [4.16397, 1.401981, 8.1e-05], [1.36003, 4.122019, 7.959301], [4.164025, 4.121985, 3.1e-05], [-1e-05, -0.000132, 1.989845], [2.761975, 2.762056, 1.989845], [1.359975, 1.402015, 3.979722], [4.16397, 1.401981, 3.97961], [1.36003, 4.122019, 3.979772], [4.164025, 4.121985, 3.97966], [5.52401, 0.000132, 5.969536], [2.762025, 2.761944, 5.969536], [0.0, -0.0, 0.0], [2.762, 2.762, 0.0], [0.0, -0.0, 3.979691], [2.762, 2.762, 3.979691], [2.761997, -3e-05, 1.989845], [3.3e-05, 2.76202, 1.989845], [2.762003, 3e-05, 5.969536], [-3.3e-05, 2.76198, 5.969536]]}}], "superlattice": {"thicknesses_A": {"Ba₀.₅Sr₀.₅TiO₃": 21.9, "CaHfO₃": 26.3}, "atoms_held": [1, 3, 6, 8, 11, 14, 17, 20, 23, 26, 29, 31, 34, 36, 39, 42, 45, 48, 51, 53, 56, 59, 63, 66, 70, 73, 76, 79, 82, 85, 89, 92, 95, 98, 102, 105, 108, 111, 115, 118], "structure_before_relaxing_A": {"symbols": ["O", "O", "O", "O", "O", "O", "O", "O", "O", "O", "O", "O", "O", "O", "O", "O", "O", "O", "O", "O", "O", "O", "O", "O", "O", "O", "O", "O", "O", "O", "O", "O", "O", "Ti", "Ti", "Ti", "Ti", "Ti", "Ti", "Ti", "Ti", "Ti", "Ti", "Ti", "Ba", "Ba", "Ba", "Sr", "Sr", "Sr", "Ba", "Ba", "Sr", "Sr", "Sr", "O", "O", "O", "O", "O", "O", "O", "O", "O", "O", "O", "O", "O", "O", "O", "O", "O", "O", "O", "O", "O", "O", "O", "O", "O", "O", "O", "O", "O", "O", "O", "O", "O", "O", "O", "O", "O", "O", "O", "Hf", "Hf", "Hf", "Hf", "Hf", "Hf", "Hf", "Hf", "Hf", "Hf", "Hf", "Hf", "Hf", "Ca", "Ca", "Ca", "Ca", "Ca", "Ca", "Ca", "Ca", "Ca", "Ca", "Ca", "Ca", "Ca"], "cell": [[5.524, 0.0, 0.0], [0.0, 5.524, 0.0], [0.0, 0.0, 48.147017]], "positions": [[1.359975, 1.402015, 48.146986], [1.359975, 1.402015, 7.959351], [1.359975, 1.402015, 15.918733], [4.16397, 1.401981, 7.959463], [4.16397, 1.401981, 15.918845], [1.36003, 4.122019, 48.146936], [1.36003, 4.122019, 7.959301], [1.36003, 4.122019, 15.918683], [4.164025, 4.121985, 7.959413], [4.164025, 4.121985, 15.918795], [5.52399, 5.523868, 1.989845], [5.52399, 5.523868, 9.949227], [5.52399, 5.523868, 17.908609], [2.761975, 2.762056, 1.989845], [2.761975, 2.762056, 9.949227], [2.761975, 2.762056, 17.908609], [1.359975, 1.402015, 3.979722], [1.359975, 1.402015, 11.939104], [1.359975, 1.402015, 19.898486], [4.16397, 1.401981, 3.97961], [4.16397, 1.401981, 11.938992], [4.16397, 1.401981, 19.898374], [1.36003, 4.122019, 3.979772], [1.36003, 4.122019, 11.939154], [1.36003, 4.122019, 19.898536], [4.164025, 4.121985, 3.97966], [4.164025, 4.121985, 11.939042], [4.164025, 4.121985, 19.898424], [1e-05, 0.000132, 5.969536], [1e-05, 0.000132, 13.928918], [2.762025, 2.761944, 5.969536], [2.762025, 2.761944, 13.928918], [2.762025, 2.761944, 21.8883], [0.0, 0.0, 0.0], [0.0, 0.0, 7.959382], [0.0, 0.0, 15.918764], [2.762, 2.762, 7.959382], [2.762, 2.762, 15.918764], [0.0, 0.0, 3.979691], [0.0, 0.0, 11.939073], [0.0, 0.0, 19.898455], [2.762, 2.762, 3.979691], [2.762, 2.762, 11.939073], [2.762, 2.762, 19.898455], [2.761997, 5.52397, 1.989845], [2.761997, 5.52397, 9.949227], [2.761997, 5.52397, 17.908609], [3.3e-05, 2.76202, 1.989845], [3.3e-05, 2.76202, 9.949227], [3.3e-05, 2.76202, 17.908609], [2.762003, 3e-05, 5.969536], [2.762003, 3e-05, 13.928918], [5.523967, 2.76198, 5.969536], [5.523967, 2.76198, 13.928918], [5.523967, 2.76198, 21.8883], [1.069618, 1.689162, 23.470057], [1.069618, 1.689162, 31.549662], [1.069618, 1.689162, 39.629267], [3.831618, 1.072838, 24.346347], [3.831618, 1.072838, 32.425952], [3.831618, 1.072838, 40.505557], [3.831618, 1.072838, 0.438145], [1.692382, 4.451162, 23.470057], [1.692382, 4.451162, 31.549662], [1.692382, 4.451162, 39.629267], [4.454382, 3.834838, 24.346347], [4.454382, 3.834838, 32.425952], [4.454382, 3.834838, 40.505557], [4.454382, 3.834838, 0.438145], [0.550445, 0.196081, 25.928103], [0.550445, 0.196081, 34.007708], [0.550445, 0.196081, 42.087313], [2.211555, 2.958081, 25.928103], [2.211555, 2.958081, 34.007708], [2.211555, 2.958081, 42.087313], [1.069618, 1.689162, 28.38615], [1.069618, 1.689162, 36.465755], [1.069618, 1.689162, 44.54536], [3.831618, 1.072838, 27.50986], [3.831618, 1.072838, 35.589465], [3.831618, 1.072838, 43.66907], [1.692382, 4.451162, 28.38615], [1.692382, 4.451162, 36.465755], [1.692382, 4.451162, 44.54536], [4.454382, 3.834838, 27.50986], [4.454382, 3.834838, 35.589465], [4.454382, 3.834838, 43.66907], [4.973555, 5.327919, 21.888301], [4.973555, 5.327919, 29.967906], [4.973555, 5.327919, 38.047511], [4.973555, 5.327919, 46.127116], [3.312445, 2.565919, 29.967906], [3.312445, 2.565919, 38.047511], [3.312445, 2.565919, 46.127116], [0.0, 0.0, 23.908202], [0.0, 0.0, 31.987807], [0.0, 0.0, 40.067412], [2.762, 2.762, 23.908202], [2.762, 2.762, 31.987807], [2.762, 2.762, 40.067412], [2.762, 2.762, -0.0], [0.0, 0.0, 27.948005], [0.0, 0.0, 36.02761], [0.0, 0.0, 44.107215], [2.762, 2.762, 27.948005], [2.762, 2.762, 36.02761], [2.762, 2.762, 44.107215], [2.818303, 5.26834, 25.928103], [2.818303, 5.26834, 34.007708], [2.818303, 5.26834, 42.087313], [5.467697, 2.50634, 25.928103], [5.467697, 2.50634, 34.007708], [5.467697, 2.50634, 42.087313], [2.705697, 0.25566, 21.888301], [2.705697, 0.25566, 29.967906], [2.705697, 0.25566, 38.047511], [2.705697, 0.25566, 46.127116], [0.056303, 3.01766, 29.967906], [0.056303, 3.01766, 38.047511], [0.056303, 3.01766, 46.127116]]}, "structure_after_relaxing_A": {"symbols": ["O", "O", "O", "O", "O", "O", "O", "O", "O", "O", "O", "O", "O", "O", "O", "O", "O", "O", "O", "O", "O", "O", "O", "O", "O", "O", "O", "O", "O", "O", "O", "O", "O", "Ti", "Ti", "Ti", "Ti", "Ti", "Ti", "Ti", "Ti", "Ti", "Ti", "Ti", "Ba", "Ba", "Ba", "Sr", "Sr", "Sr", "Ba", "Ba", "Sr", "Sr", "Sr", "O", "O", "O", "O", "O", "O", "O", "O", "O", "O", "O", "O", "O", "O", "O", "O", "O", "O", "O", "O", "O", "O", "O", "O", "O", "O", "O", "O", "O", "O", "O", "O", "O", "O", "O", "O", "O", "O", "O", "Hf", "Hf", "Hf", "Hf", "Hf", "Hf", "Hf", "Hf", "Hf", "Hf", "Hf", "Hf", "Hf", "Ca", "Ca", "Ca", "Ca", "Ca", "Ca", "Ca", "Ca", "Ca", "Ca", "Ca", "Ca", "Ca"], "cell": [[5.524, 0.0, 0.0], [0.0, 5.524, 0.0], [0.0, 0.0, 48.147017]], "positions": [[1.160002, 1.538402, 47.828063], [1.359975, 1.402015, 7.959351], [1.348441, 1.401283, 15.900223], [4.16397, 1.401981, 7.959463], [4.156387, 1.410484, 15.954985], [1.58918, 4.398697, 47.753856], [1.36003, 4.122019, 7.959301], [1.344826, 4.120414, 15.884722], [4.164025, 4.121985, 7.959413], [4.148311, 4.125604, 15.941454], [5.624666, 5.554313, 2.010518], [5.52399, 5.523868, 9.949227], [5.588212, 5.486583, 17.908321], [2.616119, 2.748623, 2.005374], [2.761975, 2.762056, 9.949227], [2.652631, 2.774679, 17.912218], [1.366242, 1.384585, 4.0449], [1.359975, 1.402015, 11.939104], [1.371353, 1.38004, 20.022484], [4.156079, 1.407225, 3.956185], [4.16397, 1.401981, 11.938992], [4.165324, 1.367935, 19.760393], [1.335353, 4.09936, 4.032605], [1.36003, 4.122019, 11.939154], [1.460039, 4.181044, 20.09441], [4.144597, 4.11946, 3.94296], [4.164025, 4.121985, 11.939042], [4.198045, 4.08239, 19.815679], [-0.020825, -0.005121, 5.98561], [1e-05, 0.000132, 13.928918], [2.783073, 2.760488, 5.976496], [2.762025, 2.761944, 13.928918], [3.013046, 2.582788, 21.834606], [-0.054535, 0.015682, -0.147618], [0.0, 0.0, 7.959382], [0.010801, -0.007135, 15.92124], [2.762, 2.762, 7.959382], [2.753681, 2.760034, 15.92227], [0.010188, -0.030747, 3.949769], [0.0, 0.0, 11.939073], [-0.019312, 0.075882, 19.918468], [2.747454, 2.732644, 4.012325], [2.762, 2.762, 11.939073], [2.789675, 2.830082, 19.924192], [2.762762, 5.495721, 2.026837], [2.761997, 5.52397, 9.949227], [2.760551, 5.534003, 17.900346], [-0.004098, 2.707195, 2.10334], [3.3e-05, 2.76202, 9.949227], [-0.009459, 2.775512, 17.863595], [2.762351, -0.009042, 5.981385], [2.762003, 3e-05, 13.928918], [5.518438, 2.751807, 5.994534], [5.523967, 2.76198, 13.928918], [5.540856, 2.852509, 21.756521], [0.993501, 1.790497, 23.696605], [1.069618, 1.689162, 31.549662], [1.075753, 1.68919, 39.614715], [3.860993, 1.108104, 24.284503], [3.831618, 1.072838, 32.425952], [3.842587, 1.088578, 40.510724], [3.986985, 1.109471, 0.059451], [1.792379, 4.552455, 23.460253], [1.692382, 4.451162, 31.549662], [1.688644, 4.45255, 39.617138], [4.458708, 3.862333, 24.271554], [4.454382, 3.834838, 32.425952], [4.447347, 3.850369, 40.508921], [4.494983, 3.902189, 0.16027], [0.556737, 0.161593, 25.93431], [0.550445, 0.196081, 34.007708], [0.569916, 0.213738, 42.075794], [2.240139, 2.996415, 25.933099], [2.211555, 2.958081, 34.007708], [2.193484, 2.968651, 42.066613], [1.093614, 1.680151, 28.382262], [1.069618, 1.689162, 36.465755], [1.040941, 1.739062, 44.538853], [3.844394, 1.077233, 27.492058], [3.831618, 1.072838, 35.589465], [3.854231, 1.104897, 43.66017], [1.691551, 4.440675, 28.410675], [1.692382, 4.451162, 36.465755], [1.742372, 4.511646, 44.499901], [4.474945, 3.830297, 27.507566], [4.454382, 3.834838, 35.589465], [4.441815, 3.875131, 43.650942], [5.177175, 5.526008, 21.838955], [4.972825, 5.331244, 29.968922], [4.973555, 5.327919, 38.047511], [5.07424, 5.358927, 46.12625], [3.32392, 2.56597, 29.970163], [3.312445, 2.565919, 38.047511], [3.260849, 2.6162, 46.072571], [0.061654, -0.003437, 23.920647], [0.0, 0.0, 31.987807], [0.003395, 0.006926, 40.058345], [2.736225, 2.765141, 23.928631], [2.762, 2.762, 31.987807], [2.760972, 2.768321, 40.057392], [2.797129, 2.804015, -0.080156], [0.008268, 0.000898, 27.952047], [0.0, 0.0, 36.02761], [0.031392, 0.009183, 44.075006], [2.780483, 2.772607, 27.952211], [2.762, 2.762, 36.02761], [2.743472, 2.773706, 44.067971], [2.849567, 5.294162, 25.885533], [2.818303, 5.26834, 34.007708], [2.839082, 5.275153, 42.091441], [5.483937, 2.508511, 25.885382], [5.467697, 2.50634, 34.007708], [5.451207, 2.514862, 42.086826], [2.803332, 0.132421, 21.685811], [2.70591, 0.259813, 29.969434], [2.705697, 0.25566, 38.047511], [2.732462, 0.239641, 46.1595], [0.070182, 3.019863, 29.95707], [0.056303, 3.01766, 38.047511], [0.035204, 2.979872, 46.218344]]}}, "run_times": ["r²SCAN relaxation of a strained layer in the DFT code, 4 runs (20 atoms): 21 to 63 s each on 16 vCPUs (AMD EPYC, Intel Xeon).", "r²SCAN bands and permittivity of a strained layer in the DFT code, 2 runs (20 atoms): 65 to 145 s each on 16 vCPUs (AMD EPYC, Intel Xeon).", "r²SCAN, HSE06, dielectric-dependent hybrid and spin–orbit levels of a strained layer in the DFT code, 2 runs (20 atoms): 88 to 189 s each on 16 vCPUs (AMD EPYC).", "r²SCAN relaxation of the superlattice (120 atoms): 361 s on 16 vCPUs (Intel Xeon)."]}